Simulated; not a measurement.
{"formula": "ZnSnWO6", "space_group": "P-31c", "property": "dielectric response", "method": {"name": "r²SCAN perturbation theory, at 0 K", "program": "dft"}, "notes": ["The indices and the reflectance, at normal incidence, hold well below the gap and above the vibrations, and the polarisability is by Clausius and Mossotti's relation. A single permittivity is a mean over directions, and the single index and the reflectance follow from the mean electronic permittivity. The principal indices are listed lowest first, and the birefringence is their spread.", "Tensors have x along a and y in the plane of a and b, and a Born tensor is that of the atom at its site's listed position, with a row for each direction of the field.", "The listed frequencies are harmonic, at Γ and transverse, with each degenerate set given once. Stability away from Γ wasn't calculated.", "The values leave out spin–orbit coupling.", "The remaining notes are on the crystal's structure and ground state.", "The gap in r²SCAN is typically 20 to 30% too narrow, by our tests."], "structure": {"cell": {"a": 5.073, "c": 9.018}, "sites": [["Zn", "2c", "1/3", "2/3", 0.25], ["Sn", "2b", 0, 0, 0], ["W", "2d", "2/3", "1/3", 0.25], ["O", "12i", 0.0272, 0.3499, 0.6298]], "relaxed_in": "r²SCAN", "starting_structure": "a calculated one from the Alexandria database"}, "values": {"static_permittivity": 29.4, "electronic_permittivity": 5.18, "ionic_permittivity": 24.2, "refractive_index": 2.28, "principal_refractive_indices": [2.213, 2.306, 2.306], "birefringence": 0.093, "reflectance_below_the_gap": 0.152, "electronic_polarisability_Å3_per_formula_unit": 14.0, "static_permittivity_tensor": [[29.8, 0, 0], [0, 29.8, 0], [0, 0, 28.6]], "electronic_permittivity_tensor": [[5.32, 0, 0], [0, 5.32, 0], [0, 0, 4.9]], "born_charges_e": [{"site": "Zn", "mean": 2.3, "tensor": [[2.74, 0, 0], [0, 2.74, 0], [0, 0, 1.41]]}, {"site": "Sn", "mean": 5.32, "tensor": [[5.01, -1.05, 0], [1.05, 5.01, 0], [0, 0, 5.95]]}, {"site": "W", "mean": 7.91, "tensor": [[8.29, 0, 0], [0, 8.29, 0], [0, 0, 7.15]]}, {"site": "O", "mean": -2.59, "tensor": [[-2.08, -0.69, -0.22], [-0.62, -3.27, -1.32], [-0.21, -1.44, -2.42]]}], "infrared_active_frequencies_cm-1": [61, 136, 179, 184, 219, 244, 300, 307, 353, 412, 458, 575, 643, 661], "permittivity_that_each_adds": [2.06, 5.88, 3.86, 0.14, 0.13, 5.29, 1.3, 0.63, 2.13, 0.32, 0.58, 1.04, 0.9, 0.01], "other_optical_frequencies_cm-1": [58, 119, 159, 205, 227, 259, 281, 369, 380, 408, 423, 448, 486, 489, 511, 575, 599, 790, 847, 851], "highest_polar_longitudinal_frequency_cm-1": 792}, "ground_state": {"method": "r²SCAN", "program": "dft", "energy_above_hull_meV_per_atom": 110, "magnetic_order": "none"}, "notes_on_the_results": {"notes": ["Of the 24.2 that the ions add to the mean permittivity, 5.88 comes from the vibration at 136 cm⁻¹ (kinetic energy 72% Sn and 21% O), 5.29 from that at 244 cm⁻¹ (79% O and 20% Zn) and 3.86 from that at 179 cm⁻¹ (49% O and 48% Sn). The lowest vibration that adds 0.1 or more is at 61 cm⁻¹ (75% Zn and 23% W), and adds 2.06. The polar vibrations' mean frequency, weighted by what each adds and taken over inverse squares, is 147 cm⁻¹.", "The lowest optical vibration's kinetic energy is 78% Zn and 21% W, and the highest one's 100% O.", "The structure's symmetry forbids piezoelectricity."], "on_the_method": {"known_error": "In our tests against measurements, in r²SCAN, electronic permittivities over 5, in transition metals' compounds, were typically 16% too high (12 crystals), and static ones from 20 to 40 were 16% off (20, mostly measured at room temperature)."}}, "run_times": {"this_property": ["r²SCAN DFPT Γ-point phonons, permittivity and Born charges with their ground state (18 atoms, 75 k-points, further k-points of its own for the field's response): 19 s on 16 vCPUs (AMD EPYC)."]}}